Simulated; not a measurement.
{"formula": "BaB2H6", "space_group": "R3m", "property": "spin–orbit splittings at the band edges", "method": {"name": "r²SCAN with spin–orbit coupling", "program": "dft", "known_error": "In our tests on 11 semiconductors with no atom heavier than tellurium, r²SCAN's split-off energies were typically 5% under the measured ones (in Carrier and Wei, arXiv:cond-mat/0403409), while its gaps are usually too narrow, and its spin splittings have had only one test against measurement (Sakano et al., arXiv:1205.3005)."}, "notes": ["The bands, and so the gap, were made self-consistent with spin–orbit coupling, with no atom moved.", "Coordinates of k are in the reciprocal axes of the conventional cell.", "The remaining notes are on the crystal's structure and ground state.", "The gap in r²SCAN+rVV10 is typically 20 to 30% too narrow, by our tests."], "structure": {"cell": {"a": 4.87, "c": 14.55}, "sites": [["Ba", "3a", 0, 0, 0], ["B", "3a", 0, 0, 0.2649], ["B", "3a", 0, 0, 0.3888], ["H", "9b", 0.1348, 0.8652, 0.2323], ["H", "9b", 0.1343, 0.8657, 0.4227]], "relaxed_in": "r²SCAN+rVV10", "starting_structure": "a calculated one from the Alexandria database"}, "values": {"r²SCAN_gap_without_the_coupling_eV": 4.07, "r²SCAN_gap_with_the_coupling_eV": 4.04, "valence_top_at": "zone-boundary point k = (0, 0, 1.5)", "conduction_bottom_at": "near k = (0.32, 0.36, 0.48)", "valence_spin_splitting_meV": 0, "valence_spin_splitting_coefficient_α_eV_Å": "under 0.05", "conduction_spin_splitting_meV": 65}, "ground_state": {"method": "r²SCAN+rVV10", "program": "dft", "energy_above_hull_meV_per_atom": 40, "magnetic_order": "none"}, "notes_on_the_results": {"notes": ["Without the coupling, neither edge is a threefold level that lies clear of the other bands, so no split-off energy is given.", "Spins at the valence edge: the band's two branches lie within 1 meV of each other. Near the zone-boundary point k = (0, 0, 1.5) they have no splitting that is linear in k, or one with a coefficient under 0.05 eV Å.", "Spins at the conduction edge: the band's two branches lie 65 meV apart, with their spins roughly along [0 0 1]. The edge is a valley away from the k-points at which time reversal makes them meet, so it has no linear coefficient."]}, "run_times": {"this_property": ["r²SCAN single point, 2 runs (9 atoms): 6 s (108 k-points) and 9 s (432 k-points) on 4 vCPUs (Intel Xeon).", "r²SCAN single point with band energies, 3 runs (9 atoms, 108 k-points): from 6 s (bands at 19 k-points) to 12 s (bands at 92 k-points) on 4 vCPUs (Intel Xeon), summing to 26 s.", "r²SCAN+SOC single point with band energies (9 atoms, 108 k-points, with a search for the band edges over many further k-points): 4 s on 16 vCPUs (AMD EPYC).", "Together these used 3.8 vCPU-minutes."]}}